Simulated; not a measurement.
{"formula": "VSb", "space_group": "Pnma", "property": "relaxed structure and formation energy", "method": {"name": "r²SCAN", "program": "dft", "known_error": "On compounds other than oxides and halides in our tests, it missed measured formation enthalpies by 0.06 eV per atom and volumes by 1.6% on average. Its competing phases and elements may have used any of our builds. Put on one zero, their energies agreed within 0.13 meV per atom in nine of ten, but about one magnetic run in fifty ended in another state."}, "notes": ["A learned potential took the relaxation's first steps, and DFT finished it. No distortion of lower symmetry was looked for, except any that an order of spins or orbitals brings, so the crystal may be unstable against one.", "The values with spin–orbit coupling rest on a further run, with no atom moved and the spins started along c. All the others leave it out.", "The hull is built from a list of measured and predicted phases of these elements, in the same method. Most of those were relaxed by a learned potential and then loosely by DFT, which in a few left the potential's cell as it was.", "In our tests the cohesive energies of 22 transition metals missed by 0.4 eV per atom on average, and a compound carries its elements' errors in proportion.", "The formation energy is relative to bcc V and rhombohedral Sb.", "Its gap is called direct or indirect in the zone of the magnetic cell, which is twice as large as the crystal's primitive cell and folds its bands.", "r²SCAN can choose the wrong magnetic order, or give one to a crystal that really has none."], "caution": "Some of these results are doubtful; see the notes after them.", "values": {"formation_energy_eV_per_atom": -0.264, "energy_above_hull_meV_per_atom": 10, "cohesive_energy_eV_per_atom": 3.87, "band_gap_eV": 0.4, "gap_is_direct": false, "least_direct_gap_eV": 0.43, "density_g_per_cm3": 6.95, "volume_Å3_per_atom": 20.64, "magnetic_order": "antiferromagnetic", "kind_of_order_is_decided_in_this_method": true, "net_moment_μB_per_formula_unit": 0.0, "formation_energy_with_spin_orbit_eV_per_atom": -0.264, "band_gap_with_spin_orbit_eV": 0.4, "dimensions_of_bonding": 3, "is_polar": false, "nearest_neighbours_Å": {"V–Sb": 2.68}, "neighbours": {"V": "6 Sb at 2.68 to 2.87 Å and 4 V (2 at 3.14 and 2 at 3.43 Å)", "Sb": "6 V at 2.68 to 2.87 Å [distorted trigonal prism]"}, "shortest_distances_of_other_pairs_Å": {"Sb–Sb": 3.35}, "lowest_mixture_of_other_formulas": [{"formula": "V3Sb4", "space_group": "C2/m", "share_of_atoms": 0.7, "formation_energy_eV_per_atom": -0.247, "structure_is_from": "Alexandria"}, {"formula": "V2Sb", "space_group": "I4/mmm", "share_of_atoms": 0.3, "formation_energy_eV_per_atom": -0.277, "structure_is_from": "OQMD"}], "energy_above_that_mixture_meV_per_atom": -8}, "structure": {"cell": {"a": 6.14, "b": 3.879, "c": 6.935}, "sites": [["V", "4c", 0.0034, 0.25, 0.204], ["Sb", "4c", 0.2042, 0.25, 0.5776]], "relaxed_in": "r²SCAN", "before_relaxation": {"source": "a calculated one from the Open Quantum Materials Database", "space_group": "Pnma", "cell": {"a": 6.402, "b": 3.595, "c": 6.522}, "sites": [["V", "4c", 0.0074, 0.25, 0.1677], ["Sb", "4c", 0.1859, 0.25, 0.5794]]}}, "notes_on_the_results": {"notes": ["The crystal lies 10 meV per atom above another structure of this formula, one from the Materials Project in space group Cmcm. That structure has a formation energy of −0.275 eV per atom and 21.0 Å³ per atom, and is listed with 4 atoms in its primitive cell. On its own mesh of k-points, that structure's gap is zero in r²SCAN (a full calculation may find another magnetic order, and a gap that differs by about 1 eV).", "In its magnetic order, a distortion strains the crystal by up to 0.6% and shifts atoms by up to 0.04 Å, which is averaged out in the structure that is given.", "Without a U, the gap in r²SCAN of a compound with moments on an open d shell can be several times too narrow."]}, "run_times": {"relaxation_and_ground_state": ["The learned potential PET-OMat, first guess at the structure, which DFT may not use (8 atoms): 13 s on 4 vCPUs (Intel Xeon).", "r²SCAN single point, 25 runs (8 atoms): from 6 s (224 k-points, light settings) to 51 s (224 k-points, spin-polarised, light settings) on 4 vCPUs, summing to 7.7 min.", "r²SCAN single point, 19 runs: from 7 s (16 atoms, 120 k-points, light settings) to 31 s (16 atoms, 120 k-points, spin-polarised) on 16 vCPUs, summing to 4.0 min.", "r²SCAN relaxation, 9 runs: from 8 s (8 atoms, 270 k-points, 5 steps) to 40 s (16 atoms, 112 k-points, spin-polarised, 3 steps) on 16 vCPUs, summing to 3.4 min.", "r²SCAN single point with band energies, 4 runs (16 atoms, spin-polarised): from 10 s (32 k-points, bands at 13 k-points) to 81 s (120 k-points, bands at 136 k-points) on 16 vCPUs, summing to 2.4 min.", "r²SCAN+SOC single point with band energies (16 atoms, 32 k-points, bands at 13 k-points): 36 s on 16 vCPUs (AMD EPYC).", "Together these used 3.3 vCPU-hours."]}}